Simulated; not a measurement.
{"formula": "Nb3SiN", "space_group": "Cmcm", "property": "relaxed structure and formation energy", "method": {"name": "r²SCAN", "program": "dft", "known_error": "On compounds other than oxides and halides in our tests, it missed measured formation enthalpies by 0.06 eV per atom and volumes by 1.6% on average. Its competing phases and elements may have used any of our builds. Put on one zero, their energies agreed within 0.13 meV per atom in nine of ten, but about one magnetic run in fifty ended in another state."}, "notes": ["A learned potential took the relaxation's first steps, and DFT finished it. No distortion of lower symmetry was looked for, except any that an order of spins or orbitals brings, so the crystal may be unstable against one.", "The hull is built from a list of measured and predicted phases of these elements, in the same method. Most of those were relaxed by a learned potential and then loosely by DFT, which in a few left the potential's cell as it was.", "In our tests the cohesive energies of 22 transition metals missed by 0.4 eV per atom on average, and a compound carries its elements' errors in proportion.", "The states at the Fermi level are averaged over about 0.1 eV.", "A label such as Nb1 counts that element's sites, in the structure's order.", "The formation energy is relative to bcc Nb, diamond Si and N₂ molecules.", "Our list of phases has no other structure of this formula, so none was compared."], "structure": {"cell": {"a": 3.319, "b": 10.395, "c": 8.171}, "sites": [["Nb", "4c", 0, 0.059, 0.25], ["Nb", "8f", 0, 0.3631, 0.0499], ["Si", "4c", 0, 0.7478, 0.25], ["N", "4a", 0, 0, 0]], "relaxed_in": "r²SCAN", "before_relaxation": {"source": "a calculated one from the Open Quantum Materials Database", "space_group": "Cmcm", "cell": {"a": 3.328, "b": 10.46, "c": 8.223}, "sites": [["Nb", "4c", 0, 0.0589, 0.25], ["Nb", "8f", 0, 0.3636, 0.0501], ["Si", "4c", 0, 0.7478, 0.25], ["N", "4a", 0, 0, 0]]}}, "values": {"formation_energy_eV_per_atom": -0.932, "energy_above_hull_meV_per_atom": 29, "cohesive_energy_eV_per_atom": 6.68, "band_gap_eV": 0.0, "states_at_fermi_level_per_eV_per_atom": 0.36, "unenhanced_sommerfeld_coefficient_mJ_per_K2_per_mol_of_atoms": 0.85, "density_g_per_cm3": 7.56, "volume_Å3_per_atom": 14.09, "magnetic_order": "none", "dimensions_of_bonding": 3, "is_polar": false, "nearest_neighbours_Å": {"Nb–N": 2.13, "Nb–Si": 2.57}, "neighbours": {"Nb1": "2 N at 2.13 Å (147° apart), 3 Si (2 at 2.57 and 1 at 3.23 Å) and 10 Nb (4 at 3.07, 4 at 3.09 and 2 at 3.32 Å)", "Nb2": "2 N at 2.22 Å (97° apart), 3 Si (2 at 2.62 and 1 at 2.71 Å) and 10 Nb at 2.96 to 3.32 Å", "Si": "9 Nb (8 at 2.57 to 2.71 and 1 at 3.23 Å)", "N": "6 Nb (2 at 2.13 and 4 at 2.22 Å) [NNb₆ octahedron, angles 83 to 97°]"}, "shortest_distances_of_other_pairs_Å": {"Si–Si": 3.32}, "lowest_mixture_of_other_formulas": [{"formula": "Nb5Si3", "space_group": "I4/mcm", "share_of_atoms": 0.533, "formation_energy_eV_per_atom": -0.738, "structure_is_from": "the Materials Project"}, {"formula": "NbN", "space_group": "P-62m", "share_of_atoms": 0.267, "formation_energy_eV_per_atom": -1.338, "structure_is_by_analogy": true}, {"formula": "Nb2N", "space_group": "P-31m", "share_of_atoms": 0.2, "formation_energy_eV_per_atom": -1.052, "structure_is_from": "the Materials Project"}], "energy_above_that_mixture_meV_per_atom": 29}, "notes_on_the_results": {"notes": ["The relaxed crystal is itself among the listed phases, one from OQMD.", "No lower state came from starting with parallel spins."]}, "run_times": {"relaxation_and_ground_state": ["The learned potential PET-MAD, first guess at the structure, which DFT may not use (10 atoms): 10 s on 4 vCPUs (AMD EPYC).", "r²SCAN single point, 5 runs (10 atoms): from 7 s (288 k-points, spin-polarised, light settings) to 16 s (80 k-points, spin-polarised) on 4 vCPUs, summing to 52 s.", "r²SCAN relaxation (10 atoms, 288 k-points, 6 steps): 29 s on 4 vCPUs (AMD EPYC).", "r²SCAN single point with band energies (10 atoms, 324 k-points, bands at 274 k-points): 37 s on 4 vCPUs (Intel Xeon).", "Together these used 8.5 vCPU-minutes."]}}